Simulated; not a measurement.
{"formula": "Mg2VO3", "space_group": "P-3m1", "property": "quasiparticle band gap", "method": {"name": "G₀W₀ from r²SCAN, without phonons or spin–orbit coupling, but for the values that name the coupling", "program": "VASP 6.6.1", "known_error": "In our tests on 16 magnetic insulators of 3d metals, G₀W₀ from r²SCAN missed the measured gap, mostly an optical one, by 0.35 eV on average and by 1.1 at worst, and was usually too narrow."}, "notes": ["The d orbitals of V are filled as in the ground state, but neither r²SCAN nor G₀W₀ has a U.", "Whether the gap is direct is judged in the zone of the magnetic cell, which is 4 times as large as the crystal's primitive cell and folds its bands.", "Excitations within a partly filled d shell can absorb light far below this gap.", "VASP gives the quasiparticle levels, in the ground state's magnetic order, and our own scripts extrapolate them in k-points and basis and interpolate them between k-points.", "The remaining notes are on the crystal's structure and ground state.", "r²SCAN+U can choose the wrong magnetic order, or give one to a crystal that really has none."], "caution": "Some of these results are doubtful; see the notes after them.", "structure": {"cell": {"a": 2.983, "c": 7.427}, "sites": [["Mg", "2d", "1/3", "2/3", 0.3367], ["V", "1a", 0, 0, 0], ["O", "1b", 0, 0, 0.5], ["O", "2d", "1/3", "2/3", 0.8229]], "relaxed_in": "r²SCAN+U (U = 1 eV on V)", "starting_structure": "a calculated one from the Open Quantum Materials Database"}, "values": {"band_gap_eV": 2.92, "gap_type": "indirect", "least_direct_gap_eV": 3.18, "numerical_error_eV": 0.2, "band_gap_with_spin_orbit_eV": 2.92, "band_gap_in_r²SCAN_eV": 1.94, "quasiparticle_weight_at_valence_top": 0.71, "quasiparticle_weight_at_conduction_bottom": 0.82}, "ground_state": {"method": "r²SCAN+U", "program": "our DFT code", "energy_above_hull_meV_per_atom": 0, "band_gap_eV": 2.45, "magnetic_order": "antiferromagnetic"}, "notes_on_the_results": {"notes": ["By their charge within the atoms' spheres, the states at the top are 80% V d, and those at the bottom 23% O s. At the bottom, most of the charge lies between the spheres. At the k-points that were calculated, the lowest empty level with 35% or more of its charge in d orbitals lies 0.98 eV above the bottom. It has 65% in them, with most on V. In r²SCAN that margin is 0.63 eV. In these runs r²SCAN's own gap is 1.94 eV. The electrons' permittivity ε∞, in the RPA on r²SCAN's orbitals, is 3.9 on the finest mesh. The quasiparticles' weights Z are 0.71 at the top and 0.82 at the bottom.", "Convergence: meshes of 8 and 15 k-points, with the screening and the empty bands cut off at 100 eV, put the two edge states 2.62 eV apart. Extrapolating the mesh changes that by −0.01 eV, and extrapolating the basis by +0.31 eV. These steps are numerical, and only their sum is G₀W₀'s gap. The basis's effect was found on a coarse mesh, in the chemical cell with parallel spins, with cutoffs of up to 400 eV, and carried to these states by a fit on their orbitals. The gap's numerical error is about ±0.20 eV, mostly from the basis.", "With spin–orbit coupling and the spins along c, the gap is 2.92 eV and the lowest empty d level lies 0.98 eV above the bottom. The shifts are those of like states in PBEsol+U, at the edges' k-points and others near them in energy. They are found in a fixed potential, so any reordering of the d orbitals is left out. Self-consistent r²SCAN+U was tried first, but didn't finish, or didn't reach this state or find its like levels.", "The remaining notes are on the crystal's structure and ground state.", "The lowest calculated mixture of competing phases rests on the fitted energy of V, with which that metal's compounds are usually off by 0.1 eV for each of its atoms, and seldom by over 0.3. Alloys and other metal-rich compounds of V are left out in r²SCAN+U, and one of them might lower the mixture.", "A non-collinear magnetic order, of which none was calculated, is likely to be lower.", "In its magnetic order, a distortion strains the crystal by up to 0.3% and shifts atoms by up to 0.05 Å, which is averaged out in the structure that is given."]}, "run_times": {"this_property": ["Our DFT code, r²SCAN+U single point with band energies (24 atoms, 144 k-points, bands at 5 k-points, spin-polarised): 13 s on 16 vCPUs (AMD EPYC)."]}}